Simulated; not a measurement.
{"material": "amorphous Ge₂₈Sn₆Se₆₆", "family": "infrared chalcogenide glasses", "design": {"base": "Se", "second": "Sn", "second_percent": 6, "third": "Ge", "third_percent": 28, "fourth": null, "fourth_percent": 0}, "nominal_atomic_percent": {"Ge": 28.0, "Se": 66.0, "Sn": 6.0}, "method": "One cell of this glass, which learned potentials quenched from the melt and DFT then relaxed. One cell's values scatter about the glass's. The melts were cooled under a load, which was chosen to bring six trial glasses near their measured densities. So fast a quench leaves more disorder than a real glass has, and the composition may really crystallise or unmix. VASP then calculated the cells in r²SCAN+rVV10 at one k-point, without spin. A cell counts as relaxed if no force is over 0.15 eV/Å. A learned potential proposes how the ions follow a strain or a field, and directions in which it slides are pinned. That can leave one cell's modulus a fifth too high. The moduli are Voigt's averages, an upper bound. Neighbours are counted within 0.4 Å of the sum of their covalent radii but not across four-membered rings, and their means are over the atoms. The mean bond length averages each kind of bond's median. The formation energy is from the elements' crystals and molecules, whose runs had their own cutoff and k-meshes, with no correction. The electrons' responses are plain r²SCAN's. The spectrum is of independent electrons on a finer mesh, with the empty bands raised by HSE06's shift. Tauc's line is fitted where α is 100,000 to 400,000 per cm. The index is at 1550 nm, from that spectrum alone. The index leaves out the defects' absorption, below the Tauc gap or under 0.25 eV in r²SCAN. A nearly gapless cell's index can be a fifth from the others'.", "check_against_measurements": {"summary": "Against measurements on chalcogenide films and glasses, this method's mean error, and its root-mean-square error in a change, were: density 3% low and 4% (32 cases, and 1 with no value); Young's modulus 14% low and 20% (32 cases); index 7% high and 11% (18 cases); dielectric constant κ 4% high and 24% (8 cases, and 2 with no value); Tauc gap 22% low and 29% (27 cases). Over amorphous materials of all sorts, they were 1% high and 2% for 50 bond lengths, and 1% high and 13% for 53 coordination numbers. Between like materials the Tauc gap did no better than predicting no change. There were too few cases to judge dielectric constant κ. No formation energy or thermal conductivity was compared.", "properties": {"density": {"bar": "met", "least_change_taken_as_resolved": "10%"}, "Young's modulus": {"bar": "missed, with an error in a change of 20%, against a bar of 13% and 44% for predicting no change", "least_change_taken_as_resolved": "22%"}, "refractive index": {"bar": "missed, with an error in a change of 11%, against a bar of 3.5% and 22% for predicting no change", "least_change_taken_as_resolved": "13%"}, "mean bond length": {"bar": "missed, with an error in a change of 2.7% among films, against a bar of 2% and 22% for predicting no change", "least_change_taken_as_resolved": "4%"}, "mean coordination number": {"bar": "missed, with an error in a change of 13% (15% among films), against a bar of 10% and 69% for predicting no change", "least_change_taken_as_resolved": "17%"}}, "failed": {"Tauc gap, between like materials": "an error in a change of 29%, against a bar of 9% and 24% for predicting no change"}}, "atoms_in_the_cell": {"Ge": 28, "Se": 66, "Sn": 6}, "density_g_per_cm3": 4.29, "youngs_modulus_gpa": 15.723, "mean_coordination": 2.66, "mean_bond_length_angstrom": 2.41, "formation_energy_ev_per_atom": -0.217, "bulk_modulus_gpa": 12.517, "shear_modulus_gpa": 6.091, "failures": [], "structure_from_the_learned_potential": {"cubic_cell_side_angstrom": 14.474, "positions_angstrom": {"Ge": [[9.116, 6.197, 4.349], [14.02, 3.953, 3.133], [9.704, 13.172, 1.04], [3.428, 14.243, 8.249], [6.46, 7.185, 9.47], [4.939, 12.155, 9.859], [7.275, 9.168, 6.784], [13.524, 10.015, 6.717], [5.946, 8.698, 3.766], [6.131, 4.767, 11.588], [0.333, 12.376, 8.121], [6.685, 3.815, 2.946], [3.987, 11.149, 13.057], [6.199, 3.682, 14.39], [0.016, 4.2, 6.478], [1.014, 3.581, 9.3], [12.737, 1.065, 1.438], [11.068, 8.455, 4.675], [10.69, 2.319, 10.281], [3.209, 9.672, 1.802], [12.095, 7.467, 12.858], [10.288, 13.878, 9.28], [0.132, 8.552, 14.196], [0.73, 5.771, 12.041], [2.165, 12.872, 1.114], [5.098, 1.7, 5.319], [2.078, 1.329, 2.88], [8.459, 8.06, 11.884]], "Se": [[1.82, 12.045, 13.403], [4.346, 9.158, 14.285], [2.23, 5.37, 10.258], [3.723, 7.944, 3.323], [3.868, 14.152, 10.581], [12.149, 0.863, 9.139], [13.275, 9.265, 4.502], [13.527, 0.122, 13.908], [10.867, 11.102, 1.203], [3.446, 0.215, 4.449], [9.643, 10.311, 5.082], [7.149, 0.723, 4.868], [5.513, 12.882, 13.53], [6.462, 1.932, 1.492], [7.302, 12.036, 9.929], [9.39, 13.436, 7.15], [9.308, 13.975, 13.328], [5.154, 8.434, 8.058], [13.077, 9.729, 12.697], [0.77, 6.2, 5.449], [5.017, 3.963, 4.656], [7.124, 8.936, 1.759], [4.381, 12.196, 7.555], [0.757, 4.119, 13.719], [12.684, 12.254, 6.912], [3.82, 11.842, 2.489], [14.288, 0.29, 3.288], [10.316, 7.412, 2.683], [7.934, 3.777, 12.722], [0.101, 12.578, 2.353], [13.099, 6.311, 11.055], [10.664, 0.439, 2.334], [9.325, 3.379, 7.119], [1.341, 10.392, 7.156], [13.358, 4.327, 8.538], [11.416, 3.111, 12.388], [8.775, 7.918, 9.528], [13.139, 2.892, 5.052], [4.016, 10.223, 10.892], [6.242, 5.543, 1.381], [1.928, 7.562, 13.027], [7.746, 12.864, 2.312], [0.125, 12.101, 10.393], [0.872, 1.596, 10.593], [8.753, 0.887, 10.398], [2.084, 3.288, 7.195], [6.037, 4.845, 9.235], [10.726, 11.95, 10.546], [6.948, 6.985, 5.192], [10.584, 6.666, 6.181], [8.811, 9.923, 13.267], [4.836, 1.679, 7.736], [8.931, 3.909, 3.763], [1.917, 3.655, 2.939], [9.876, 6.572, 13.069], [1.204, 14.446, 7.391], [6.101, 7.252, 11.953], [0.795, 9.644, 1.721], [9.788, 4.238, 9.229], [13.881, 6.27, 3.523], [5.974, 10.569, 5.144], [13.025, 6.973, 0.497], [2.674, 0.665, 0.721], [12.584, 8.762, 8.481], [12.508, 3.417, 1.409], [4.348, 3.904, 12.87]], "Sn": [[7.863, 1.131, 7.423], [13.854, 2.315, 12.55], [10.433, 10.637, 8.269], [8.828, 10.59, 2.679], [0.328, 9.43, 10.179], [7.727, 12.125, 12.447]]}}, "structure_relaxed_by_dft": {"cubic_cell_side_angstrom": 14.55, "positions_angstrom": {"Ge": [[9.18, 6.086, 4.411], [14.188, 4.047, 2.985], [9.844, 13.16, 1.04], [3.386, 14.329, 8.254], [5.691, 7.56, 9.821], [4.856, 12.239, 9.909], [6.979, 9.074, 6.844], [13.363, 10.19, 6.795], [6.097, 8.712, 3.661], [6.334, 4.892, 11.812], [0.246, 12.502, 8.17], [6.81, 3.726, 3.113], [4.123, 11.2, 13.116], [6.439, 3.635, 0.01], [0.036, 4.32, 6.373], [0.922, 3.732, 9.236], [12.893, 1.129, 1.272], [11.115, 8.368, 4.764], [10.734, 2.283, 10.387], [3.274, 9.721, 1.797], [12.205, 7.503, 12.903], [10.25, 13.889, 9.286], [0.192, 8.576, 14.271], [0.766, 5.856, 12.041], [2.275, 12.929, 1.089], [5.079, 1.659, 5.379], [2.143, 1.349, 2.814], [8.415, 8.105, 12.028]], "Se": [[1.952, 12.11, 13.441], [4.394, 9.199, 14.351], [2.218, 5.452, 10.22], [3.855, 7.951, 3.242], [3.739, 14.214, 10.61], [12.162, 0.771, 9.243], [13.296, 9.292, 4.61], [13.777, 0.188, 13.862], [11.019, 11.11, 1.352], [3.347, 0.232, 4.489], [9.704, 10.238, 5.224], [7.093, 0.655, 4.905], [5.701, 12.879, 13.557], [6.537, 1.882, 1.638], [7.227, 12.227, 9.916], [9.348, 13.518, 7.167], [9.393, 14.018, 13.422], [4.859, 8.264, 7.629], [13.166, 9.755, 12.82], [0.946, 6.227, 5.292], [5.031, 3.926, 4.711], [7.296, 9.05, 1.683], [4.295, 12.226, 7.601], [0.831, 4.177, 13.697], [12.721, 12.479, 6.945], [3.867, 11.888, 2.53], [14.405, 0.349, 3.159], [10.398, 7.314, 2.746], [8.055, 3.553, 12.79], [0.159, 12.699, 2.245], [13.199, 6.347, 11.079], [10.855, 0.452, 2.193], [9.459, 3.641, 7.24], [1.149, 10.406, 7.3], [13.358, 4.469, 8.386], [11.523, 3.119, 12.488], [8.385, 8.235, 9.684], [13.298, 2.992, 4.901], [4.026, 10.266, 10.945], [6.723, 5.479, 1.523], [1.99, 7.621, 13.068], [7.959, 12.971, 2.457], [0.038, 12.179, 10.449], [0.762, 1.709, 10.472], [8.817, 0.838, 10.532], [2.053, 3.383, 7.171], [6.085, 5.082, 9.516], [10.593, 11.933, 10.597], [6.966, 6.923, 5.103], [10.632, 6.544, 6.255], [8.936, 9.994, 13.34], [4.744, 1.675, 7.787], [8.999, 3.739, 4.092], [1.991, 3.681, 2.751], [10.021, 6.668, 13.068], [1.178, 14.514, 7.39], [6.49, 7.045, 12.918], [0.852, 9.706, 1.706], [9.912, 4.28, 9.468], [14.097, 6.379, 3.418], [6.076, 10.61, 4.993], [13.164, 6.975, 0.462], [2.828, 0.636, 0.694], [12.385, 8.897, 8.516], [12.617, 3.49, 1.303], [4.545, 3.999, 13.143]], "Sn": [[7.893, 1.306, 7.527], [13.959, 2.41, 12.531], [9.868, 10.411, 8.502], [8.94, 10.654, 2.823], [0.194, 9.506, 10.093], [7.93, 12.145, 12.383]]}}, "run_times": ["melt and quench on a learned NEP in LAMMPS, and an anneal on PET-MAD-S 1.6, 6 runs (100 atoms): 1,309 to 1,763 s each on 4 vCPUs (AMD EPYC).", "r²SCAN+rVV10 relaxation in VASP, 6 runs (100 atoms): 742 to 2,562 s each on 16 vCPUs (AMD EPYC, Intel Xeon).", "r²SCAN response to a field in VASP, 4 runs (100 atoms): 1,327 to 2,559 s each on 16 vCPUs (AMD EPYC).", "r²SCAN+rVV10 force constants in VASP, 4 runs (100 atoms): 474 to 680 s each on 16 vCPUs (AMD EPYC).", "r²SCAN+rVV10 elastic constants in VASP, 5 runs (100 atoms): 827 to 1,641 s each on 16 vCPUs (AMD EPYC, Intel Xeon).", "HSE06 levels in VASP, 4 runs (100 atoms): 163 to 297 s each on 16 vCPUs (AMD EPYC).", "r²SCAN optical spectrum in VASP, 4 runs (100 atoms): 445 to 762 s each on 16 vCPUs (AMD EPYC).", "r²SCAN+rVV10 elastic constants in VASP, with no result: 1,107 s on 16 vCPUs (AMD EPYC)."]}